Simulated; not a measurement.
{"formula": "FeRuRh6", "space_group": "P4/mmm", "property": "magnetic ground state among collinear orders", "method": {"name": "r²SCAN", "program": "dft", "known_error": "On metals of V to Ni other than oxides and halides in our tests, it told rightly whether a magnet has a net moment or is an antiferromagnet in 82 of 96, made strong magnets' net moments 14% too large on average, and gave moments to 13 of 22 that have no magnetic order. Its competing phases and elements may have used any of our builds. Put on one zero, their energies agreed within 0.13 meV per atom in nine of ten, but about one magnetic run in fifty ended in another state."}, "notes": ["The moments are spins alone, and a site's is that within a sphere whose radius is about 0.4 of its atom's shortest bond.", "A label such as Rh3 counts that element's sites, in the structure's order.", "r²SCAN puts the magnetic metals Cr, Fe and Co too low in energy beside many of their compounds, so one that has been made can seem unstable, most of all where that element is among its competing phases.", "Plain r²SCAN's moments in the antiferromagnetic metals that we tested were about right where the measured ones are large, but 1 to 2 μB too high where those are about 2 μB or less. Plain r²SCAN also gives moments, small or large, to many metals that have no magnetic order."], "caution": "Some of these results are doubtful; see the notes after them.", "structure": {"cell": {"a": 3.779, "c": 7.605}, "sites": [["Fe", "1a", 0, 0, 0], ["Ru", "1b", 0, 0, 0.5], ["Rh", "1c", 0.5, 0.5, 0], ["Rh", "1d", 0.5, 0.5, 0.5], ["Rh", "4i", 0, 0.5, 0.252]], "relaxed_in": "r²SCAN", "starting_structure": "a calculated one from the Alexandria database"}, "values": {"magnetic_order": "antiferromagnetic", "kind_of_order_is_decided_in_this_method": true, "net_moment_μB_per_formula_unit": 0.0, "site_moments_μB": {"Fe": [3.43, -3.43], "Ru": [0.17, -0.17], "Rh3": [0.12, -0.12, 0.0]}, "list_of_orders": [{"order": "the ground state's order (spins opposed in half of the Fe–Fe pairs at 3.78 Å and none at 7.59 Å)", "energy_meV_per_magnetic_atom": -44}, {"order": "spins opposed in half of the Fe–Fe pairs at 3.78 Å and all at 7.59 Å", "energy_meV_per_magnetic_atom": -32}, {"order": "spins opposed in none of the Fe–Fe pairs at 3.78 Å and all at 7.59 Å", "energy_meV_per_magnetic_atom": -5.1}, {"order": "parallel spins", "energy_meV_per_magnetic_atom": 0}, {"order": "spins opposed in all of the Fe–Fe pairs at 3.78 Å and none at 7.59 Å", "energy_meV_per_magnetic_atom": 34}]}, "ground_state": {"method": "r²SCAN", "program": "dft", "energy_above_hull_meV_per_atom": 18}, "notes_on_the_results": {"notes": ["By their coarse meshes of k-points, the list's energies can be several meV off.", "Spins are opposed in half of the Fe–Fe pairs at 3.78 Å and in all at 5.34 Å. The spins form alternating (100) layers, 3.8 Å apart.", "This is the lowest state found from eight collinear starts. The list's distances and energies, per Fe, are from rougher runs with fewer k-points, on the structure relaxed from parallel spins. With the two compared states relaxed and with the full k-points, this state lies 66 meV per Fe below parallel spins. The list leaves out further states, from +44 up."]}}